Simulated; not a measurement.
{"formula": "LaYNi4In2", "space_group": "Pmm2", "property": "orbital make-up of the electronic states", "method": {"name": "r²SCAN, with Löwdin's projections of the states", "program": "our DFT code", "known_error": "In our tests on 61 crystals, our DFT code and VASP agreed within 0.05 eV on a centre and 1 point on a share nine times in ten, but another choice of orbitals often changes a share by 10 to 60% of itself, and typically moves a centre by 0.1 eV, or by 0.3 for an early metal's d and 0.7 for a metal's p."}, "notes": ["Our DFT code projects the states on free atoms' orbitals, made orthogonal by Löwdin's method, and our own script averages over energy, so counts and shares are approximate.", "A shell's centre is the mean energy of the middle 80% of its filled states, over all its element's atoms, and its marks are the means around their 10% and 90% points. Its count includes its share of the bonds, so a formally empty shell has one too.", "Energies are from the Fermi level, and states are counted down to −12 eV, or −17 for La 5d, Y 4d, In 5s and In 5p. A shell may have gaps between its marks, so its centre is a mean and needn't be a level. Weight in a distant band can pull a mark far out, and the centre too.", "Densities of states are of both spins, and are converged to about 5%, except beside narrow peaks and in dips. Those at the Fermi level are averaged over about 0.1 eV, so beside a steep edge they take in its tail.", "The rest of the states lies in shells that aren't named, such as most elements' outer s, or in no orbital, as between the atoms. Most metals' empty p shells aren't projected on, so their neighbours' counts and shares take in part of that weight.", "The d shells of La and Y are wide enough to take in part of the neighbours' states, so their weight in the filled states and at the Fermi level can be too high.", "The f shell of La is empty in the free atom, so its count is mixed in from other states, and its weight in the filled states and at the Fermi level depends much on the projection.", "These states are calculated without spin–orbit coupling, which would split In 5p."], "structure": {"cell": {"a": 4.034, "b": 5.179, "c": 7.069}, "sites": [["La", "1a", 0, 0, 0], ["Y", "1b", 0, 0.5, 0.4674], ["Ni", "1a", 0, 0, 0.6242], ["Ni", "1b", 0, 0.5, 0.8476], ["Ni", "2h", 0.5, 0.2597, 0.728], ["In", "1c", 0.5, 0, 0.3945], ["In", "1d", 0.5, 0.5, 0.0886]], "relaxed_in": "r²SCAN", "starting_structure": "a calculated one from the Open Quantum Materials Database"}, "values": {"filled_shells": {"La 5d": {"electrons_per_atom": 2.5, "centre_eV": -2.55, "lower_mark_eV": -5.6, "upper_mark_eV": -0.5}, "La 4f": {"electrons_per_atom": 0.2, "centre_eV": -1.7, "lower_mark_eV": -3.5, "upper_mark_eV": -0.4}, "Y 4d": {"electrons_per_atom": 2.1, "centre_eV": -2.48, "lower_mark_eV": -5.4, "upper_mark_eV": -0.5}, "Ni 3d": {"electrons_per_atom": 8.9, "centre_eV": -1.8, "lower_mark_eV": -3.1, "upper_mark_eV": -0.7}, "In 5s": {"electrons_per_atom": 1.2, "centre_eV": -6.01, "lower_mark_eV": -7.7, "upper_mark_eV": -2.5}, "In 5p": {"electrons_per_atom": 2.3, "centre_eV": -2.62, "lower_mark_eV": -6.0, "upper_mark_eV": -0.6}}, "states_at_the_fermi_level_per_eV_per_atom": 0.47, "mean_states_per_eV_per_atom_in_ranges_from_the_fermi_level": {"−1.5 to 0 eV": 1.46, "−0.3 to 0 eV": 0.65, "0 to 0.3 eV": 0.46, "0 to 1.5 eV": 0.59}, "shares_at_the_fermi_level_percent": {"Ni 3d": 45, "In 5p": 17, "La 5d": 12, "Y 4d": 10, "In 5s": 2, "La 4f": 2, "the rest": 12}, "states_at_the_fermi_level_per_eV_per_atom_of_its_element": {"La 5d": 0.46, "La 4f": 0.058, "Y 4d": 0.38, "Ni 3d": 0.43, "In 5s": 0.038, "In 5p": 0.32}}, "ground_state": {"method": "r²SCAN", "program": "our DFT code", "energy_above_hull_meV_per_atom": 16, "magnetic_order": "none"}, "notes_on_the_results": {"notes": ["Within 1.5 eV of the Fermi level the density of states, per eV and atom and averaged over about 0.1 eV, is highest (2.60) at −1.00 eV. It stays above half of that from −2.78 to −0.73 eV, which reaches beyond those 1.5 eV. Within 1.5 eV of the Fermi level it is lowest (0.43) at +0.10 eV."]}, "run_times": {"this_property": ["Our DFT code, r²SCAN single point with density of states (8 atoms, 315 k-points, 2,080-point k-mesh for the density of states): 43 s on 16 vCPUs (AMD EPYC)."]}}